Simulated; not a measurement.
{"formula": "LaBi2Cu2O4S2", "space_group": "I4/mmm", "property": "relaxed structure and formation energy", "method": {"name": "r²SCAN+rVV10", "program": "dft", "known_error": "On layered crystals in our tests, it missed measured formation enthalpies by 0.08 eV per atom and volumes by 1.9% on average. Its competing phases and elements may have used any of our builds. Put on one zero, their energies agreed within 0.13 meV per atom in nine of ten, but about one magnetic run in fifty ended in another state."}, "notes": ["A learned potential took the relaxation's first steps, and DFT finished it. No distortion of lower symmetry was looked for, except any that an order of spins or orbitals brings, so the crystal may be unstable against one.", "The values with spin–orbit coupling rest on a further run, with no atom moved. All the others leave it out. In our tests on four compounds of Pb, formation energies lay 0.12 eV per atom below measured enthalpies on average without the coupling, and 0.03 below with it.", "The hull is built from a list of measured and predicted phases of these elements, in the same method. Most of those were relaxed by a learned potential and then loosely by DFT, which in a few left the potential's cell as it was.", "In our tests the cohesive energies of 22 transition metals missed by 0.4 eV per atom on average, and a compound carries its elements' errors in proportion.", "Without spin–orbit coupling, which lowers free atoms of Tl, Pb, Bi and Po, the cohesive energy is too high.", "The states at the Fermi level are averaged over about 0.1 eV.", "Our list of phases has no other structure of this formula, so none was compared.", "r²SCAN binds monovalent Cu in oxides too weakly against divalent Cu and the metal, by about 0.1 eV for each Cu atom in our test against measurement. So it makes Cu₂O unstable against CuO and Cu, though the real one is stable."], "values": {"formation_energy_eV_per_atom": -1.547, "energy_above_hull_meV_per_atom": 20, "cohesive_energy_eV_per_atom": 4.74, "band_gap_eV": 0.0, "states_at_fermi_level_per_eV_per_atom": 0.37, "unenhanced_sommerfeld_coefficient_mJ_per_K2_per_mol_of_atoms": 0.88, "density_g_per_cm3": 7.41, "volume_Å3_per_atom": 16.53, "magnetic_order": "none", "formation_energy_with_spin_orbit_eV_per_atom": -1.47, "band_gap_with_spin_orbit_eV": 0.0, "states_at_fermi_level_with_spin_orbit_per_eV_per_atom": 0.38, "dimensions_of_bonding": 2, "is_polar": false, "nearest_neighbours_Å": {"Bi–O": 2.24, "Cu–S": 2.34, "La–O": 2.48}, "neighbours": {"La": "8 O at 2.48 Å [LaO₈ cube]", "Bi": "4 O at 2.24 Å [BiO₄, all to one side, with angles of 76 and 122°]", "Cu": "4 S at 2.34 Å and 4 Cu at 2.77 Å [CuS₄ tetrahedron, angles 107 to 114°]", "O": "2 Bi at 2.24 Å (122° apart) and 2 La at 2.48 Å", "S": "4 Cu at 2.34 Å"}, "shortest_distances_of_other_pairs_Å": {"La–Bi": 3.8, "Bi–Cu": 3.86, "La–La": 3.92, "Bi–Bi": 3.92}, "lowest_mixture_of_other_formulas": [{"formula": "BiCuOS", "space_group": "P4/nmm", "share_of_atoms": 0.509, "formation_energy_eV_per_atom": -0.811, "structure_is_from": "OQMD"}, {"formula": "La2O2(SO4)", "space_group": "C2/c", "share_of_atoms": 0.327, "formation_energy_eV_per_atom": -3.018, "structure_is_from": "the Materials Project"}, {"formula": "LaCuOS", "space_group": "P4/nmm", "share_of_atoms": 0.073, "formation_energy_eV_per_atom": -2.301, "structure_is_from": "the Materials Project"}, {"formula": "Bi", "share_of_atoms": 0.054}, {"formula": "Cu", "share_of_atoms": 0.036}], "energy_above_that_mixture_meV_per_atom": 20}, "structure": {"cell": {"a": 3.917, "c": 23.704}, "sites": [["La", "2a", 0, 0, 0], ["Bi", "4e", 0, 0, 0.3901], ["Cu", "4d", 0, 0.5, 0.25], ["O", "8g", 0, 0.5, 0.0643], ["S", "4e", 0, 0, 0.1959]], "relaxed_in": "r²SCAN+rVV10", "before_relaxation": {"source": "a calculated one from the Alexandria database", "space_group": "I4/mmm", "cell": {"a": 3.966, "c": 24.055}, "sites": [["La", "2a", 0, 0, 0], ["Bi", "4e", 0, 0, 0.3911], ["Cu", "4d", 0, 0.5, 0.25], ["O", "8g", 0, 0.5, 0.0633], ["S", "4e", 0, 0, 0.1966]]}}, "notes_on_the_results": {"notes": ["Through its 8 O, La shares edges with 4 La and 8 Bi. Through its 4 O, Bi shares edges with 4 La, and corners with 4 Bi (Bi–O–Bi 122°). Through its 4 S, Cu shares edges with 4 Cu, and corners with 4 Cu (Cu–S–Cu 114°).", "The strongest bonds, judged by their lengths, form layers, and the shortest contact between those is Bi–S at 3.44 Å.", "The formation energy is relative to double hcp La, rhombohedral Bi, fcc Cu, O₂ molecules and orthorhombic S₈.", "No lower state came from starting with parallel or opposed spins. The first, coarse run had moments, which died in the relaxation.", "Its Fermi level lies about 0.3 eV below a gap of about 0.6 eV, with 1 hole between them for every 11 atoms."]}, "run_times": {"relaxation_and_ground_state": ["The learned potential PET-MAD, first guess at the structure, which DFT may not use (11 atoms): 20 s on 4 vCPUs (Intel Xeon).", "r²SCAN+rVV10 single point, 7 runs (11 atoms): from 11 s (256 k-points, light settings) to 25 s (256 k-points, spin-polarised, light settings) on 4 vCPUs, summing to 1.9 min.", "r²SCAN+rVV10 single point, 3 runs (22 atoms, spin-polarised, light settings): from 14 s (128 k-points) to 17 s (196 k-points) on 16 vCPUs (AMD EPYC), summing to 45 s.", "r²SCAN+rVV10 relaxation, 3 runs (11 atoms): from 14 s (675 k-points, 3 steps) to 23 s (200 k-points, spin-polarised, 6 steps) on 16 vCPUs (AMD EPYC), summing to 57 s.", "r²SCAN+rVV10 single point with band energies (11 atoms, 256 k-points, bands at 119 k-points): 9 s on 16 vCPUs (AMD EPYC).", "r²SCAN+rVV10 single point with density of states (11 atoms, 144 k-points, 1,152-point k-mesh for the density of states): 9 s on 16 vCPUs (AMD EPYC).", "r²SCAN+rVV10+SOC single point with density of states (11 atoms, 144 k-points, 1,152-point k-mesh for the density of states): 23 s on 16 vCPUs (AMD EPYC).", "Together these used 47 vCPU-minutes."]}}